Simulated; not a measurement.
{"formula": "Rb7EuFe6O2(PO4)8", "space_group": "P-1", "property": "refractive index and optical absorption", "method": {"name": "r²SCAN+U by independent particles, moved to HSE06's gap, without excitons, local fields, phonons or spin–orbit coupling", "program": "dft", "known_error": "We have no test on magnets, and in our tests on 54 other crystals with direct gaps over 1.2 eV, it missed the refractive index measured below the gap by 3% on average."}, "notes": ["Spin–orbit coupling, which is left out, splits a partly filled f shell, and may change the gap and this spectrum markedly.", "HSE06 can hold up moments and open a false gap in a compound that is really a metal, as many with one d electron or a mixed valence are.", "The onsets share the error of HSE06's gap. In our tests on 44 magnetic insulators of 3d metals, HSE06 missed the measured gap, mostly an edge of absorption, by 0.7 eV on average, and was usually too wide.", "Coordinates of k are in the reciprocal axes of the conventional cell.", "The remaining notes are on the crystal's structure and ground state.", "r²SCAN puts Eu's filled 4f levels too high, which narrows the gap of a compound of divalent Eu or closes it, and its volume can be 5% too small. It also binds trivalent Eu too weakly, by about 0.6 eV for each Eu atom beyond its usual error, in our test against measurement.", "Beside the open 4f shell of trivalent Ce, Eu or Yb, the gap in r²SCAN+U usually opens at the 4f levels, and was 4 to 8 times too narrow in our tests on five oxides.", "r²SCAN+U can choose the wrong magnetic order, or give one to a crystal that really has none."], "caution": "Some of these results are doubtful; see the notes after them.", "values": {"refractive_index_at_long_wavelengths": 1.66, "electronic_permittivity": 2.74, "refractive_index_at_589_nm": 1.69, "refractive_index_at_589_nm_by_polarisation": {"at 45° from b": 1.67, "at 58° from a": 1.68, "at 37° from a": 1.71}, "birefringence_at_long_wavelengths": 0.031, "birefringence_at_589_nm": 0.037, "abbe_number": 23, "onset_of_direct_absorption_at_1_per_μm_eV": 2.9, "onset_above_band_gap_eV": 0.08, "onset_of_direct_absorption_at_10_per_μm_eV": 5.19, "direct_absorption_at_589_nm_per_μm": 0, "efficiency_of_an_ideal_solar_cell_0.5_μm_thick_by_direct_absorption_percent": 4.2}, "structure": {"cell": {"a": 9.324, "b": 9.93, "c": 10.029, "alpha": 92.02, "beta": 93.95, "gamma": 116.08}, "sites": [["Rb", "1a", 0, 0, 0], ["Rb", "2i", 0.126, 0.975, 0.3754], ["Rb", "2i", 0.1823, 0.4398, 0.9064], ["Rb", "2i", 0.4257, 0.791, 0.6587], ["Eu", "1g", 0, 0.5, 0.5], ["Fe", "2i", 0.3353, 0.0933, 0.7551], ["Fe", "2i", 0.3418, 0.4222, 0.2774], ["Fe", "2i", 0.3452, 0.8937, 0.0337], ["P", "2i", 0.0589, 0.7573, 0.783], ["P", "2i", 0.2902, 0.3307, 0.5704], ["P", "2i", 0.3045, 0.7338, 0.3075], ["P", "2i", 0.4107, 0.2321, 0.0387], ["O", "2i", 0.08, 0.6288, 0.712], ["O", "2i", 0.1166, 0.2704, 0.218], ["O", "2i", 0.1265, 0.7828, 0.9316], ["O", "2i", 0.1471, 0.9032, 0.7092], ["O", "2i", 0.165, 0.3914, 0.5547], ["O", "2i", 0.2075, 0.7141, 0.4287], ["O", "2i", 0.2155, 0.1751, 0.6283], ["O", "2i", 0.2424, 0.8053, 0.199], ["O", "2i", 0.2834, 0.5801, 0.2497], ["O", "2i", 0.3175, 0.2189, 0.9004], ["O", "2i", 0.3215, 0.086, 0.1085], ["O", "2i", 0.339, 0.3058, 0.4297], ["O", "2i", 0.4122, 0.3672, 0.1195], ["O", "2i", 0.413, 0.7332, 0.9724], ["O", "2i", 0.4335, 0.4407, 0.6632], ["O", "2i", 0.432, 0.0071, 0.8765], ["O", "2i", 0.4834, 0.8379, 0.3551]], "relaxed_in": "r²SCAN+U (U = 2.5 eV on Fe)", "starting_structure": "a calculated one from the Materials Project"}, "ground_state": {"method": "r²SCAN+U", "program": "dft", "energy_above_hull_meV_per_atom": 0, "magnetic_order": "ferrimagnetic", "kind_of_order_is_decided_in_this_method": false}, "notes_on_the_results": {"notes": ["Every transition is moved up by 2.34 eV, which makes the least direct gap 2.90 eV, as in HSE06. The band gap in HSE06 is 2.81 eV, and without a phonon or the flip of a spin nothing is absorbed between the two.", "The transition across r²SCAN+U's least direct gap, at the zone-boundary point k = (0.5, −0.5, 0), is forbidden or nearly so: its Kane energy 2|p|²/m is under 0.01 eV. No transition at that point up to 3.0 eV higher has a mean Kane energy of 1 eV.", "Some polarisation reaches 1 per μm at 2.90 eV, and each has done so by 3.48 eV. But they don't all reach it at once until 5.04 eV.", "Up to 10 eV, the mean ε₂, smoothed by 0.1 eV, has peaks of 0.28 at 3.6 eV, 1.8 at 6.1 eV and 1.3 at 7.4 eV.", "Sunlight (AM1.5G) offers 3.0 mA/cm² above the band gap of 2.81 eV, of which a film 500 nm thick on a mirror, with no reflection at its front, absorbs 1.9 by direct transitions. With only the radiative loss of a perfect absorber with that gap, a film's efficiency would be 4.2%. That is as uncertain as the absorption near the edge.", "The shift exceeds the gap that it corrects, so the strength of the absorption near the edge is uncertain. Where that absorption is strong, the index is uncertain too, even at long wavelengths. In a magnet one shift for all transitions is crude, and those within an ion's own shell, which colour many such crystals, are missing. r²SCAN+U misplaces the f levels of Eu, so the transitions from or to them are unreliable.", "The remaining notes are on the crystal's structure and ground state.", "Its Eu has a moment of about 6 μB, which marks it as trivalent, or nearly so. The real trivalent ion has no moment in its ground state, since its orbital moment, which is left out here, cancels its spin. r²SCAN+U also puts its one empty majority-spin 4f level at or just above the Fermi level, which closes any real gap or makes it far too narrow.", "The magnetic order is undecided, since the lowest states are too close to rank with confidence."]}, "run_times": {"this_property": ["HSE06 single point with band energies (56 atoms, 8 k-points, bands at 5 k-points, spin-polarised): 1.9 min on 32 vCPUs (AMD EPYC).", "r²SCAN+U single point with independent-particle optics (56 atoms, 48 k-points, 433 bands, k·p interpolation between the k-points, spin-polarised): 4.9 min on 16 vCPUs (AMD EPYC).", "r²SCAN+U single point with independent-particle optics (56 atoms, 48 k-points, 1 k-point for the optics, 114 empty bands, spin-polarised): 8.8 min on 16 vCPUs (AMD EPYC).", "Together these used 4.6 vCPU-hours."]}}